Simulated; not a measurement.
{"formula": "GaTiSe3", "space_group": "Pnma", "property": "magnetic ground state among collinear orders", "method": {"name": "r²SCAN+rVV10", "program": "dft", "known_error": "On insulators without a U in our tests, it told rightly whether a magnet has a net moment or is an antiferromagnet in 124 of 135, missed measured ordered moments by 0.4 μB on average, and gave an order to 9 of 22 that really have none. Its competing phases and elements may have used any of our builds. Put on one zero, their energies agreed within 0.13 meV per atom in nine of ten, but about one magnetic run in fifty ended in another state."}, "notes": ["The moments are spins alone, and a site's is that within a sphere whose radius is about 0.4 of its atom's shortest bond.", "A label such as Se2 counts that element's sites, in the structure's order."], "caution": "Some of these results are doubtful; see the notes after them.", "structure": {"cell": {"a": 10.404, "b": 3.723, "c": 12.531}, "sites": [["Ga", "4c", 0.2081, 0.25, 0.2106], ["Ti", "4c", 0.4213, 0.25, 0.9025], ["Se", "4c", 0.2551, 0.25, 0.3961], ["Se", "4c", 0.4055, 0.25, 0.1043], ["Se", "4c", 0.4303, 0.25, 0.6798]], "relaxed_in": "r²SCAN+rVV10", "starting_structure": "a calculated one from the Open Quantum Materials Database"}, "values": {"magnetic_order": "antiferromagnetic", "kind_of_order_is_decided_in_this_method": true, "net_moment_μB_per_formula_unit": 0.0, "site_moments_μB": {"Ti": [0.71, -0.71], "Se2": [0.05, -0.05]}, "list_of_orders": [{"order": "the ground state's order (spins opposed in none of the Ti–Ti pairs at 3.50 Å and all at 6.43 Å)", "energy_meV_per_magnetic_atom": -11.4}, {"order": "spins opposed in none of the Ti–Ti pairs at 3.50 Å and half at 6.43 Å", "energy_meV_per_magnetic_atom": -4.1}, {"order": "parallel spins", "energy_meV_per_magnetic_atom": 0}, {"order": "spins opposed in half of the Ti–Ti pairs at 3.50 Å and none at 6.43 Å", "energy_meV_per_magnetic_atom": 29}, {"order": "spins opposed in all of the Ti–Ti pairs at 3.50 Å and none at 6.43 Å (0.5 μB on Ti)", "energy_meV_per_magnetic_atom": 66}]}, "ground_state": {"method": "r²SCAN+rVV10", "program": "dft", "energy_above_hull_meV_per_atom": 58}, "notes_on_the_results": {"notes": ["By their coarse meshes of k-points, the list's energies can be several meV off.", "Spins are parallel out to 6.31 Å, and opposed in all of the Ti–Ti pairs at 6.45 Å and in 4/5 at 7.45 Å. The spins form (001) layers 2.4 to 3.8 Å apart, two up and two down.", "This is the lowest state found from 11 collinear starts. The list's distances and energies, per Ti, are from rougher runs with fewer k-points, on the structure relaxed from parallel spins. With the two compared states relaxed and with the full k-points, this state lies 12.8 meV per Ti below parallel spins. The list leaves out further states, from +32 up.", "Calculated moments can open a gap as narrow as this crystal's in one that is really a metal, as r²SCAN's do in TaSe₂, though a real gap may also be wider."]}}